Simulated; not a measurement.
{"formula": "TiCo3Ga2", "space_group": "P-3m1", "property": "orbital make-up of the electronic states", "method": {"name": "r²SCAN, with Löwdin's projections of the states", "program": "our DFT code", "known_error": "In our tests on 61 crystals, our DFT code and VASP agreed within 0.05 eV on a centre and 1 point on a share nine times in ten, but another choice of orbitals often changes a share by 10 to 60% of itself, and typically moves a centre by 0.1 eV, or by 0.3 for an early metal's d and 0.7 for a metal's p."}, "notes": ["Our DFT code projects the states on free atoms' orbitals, made orthogonal by Löwdin's method, and our own script averages over energy, so counts and shares are approximate.", "A shell's centre is the mean energy of the middle 80% of its filled states, over all its element's atoms, and its marks are the means around their 10% and 90% points. Its count includes its share of the bonds, so a formally empty shell has one too.", "Energies are from the Fermi level, and states are counted down to −12 eV, or −17 for Ti 3d, Ga 4s and Ga 4p. A shell may have gaps between its marks, so its centre is a mean and needn't be a level. Weight in a distant band can pull a mark far out, and the centre too.", "Densities of states are of both spins, and are converged to about 5%, except beside narrow peaks and in dips. Those at the Fermi level are averaged over about 0.1 eV, so beside a steep edge they take in its tail.", "The rest of the states lies in shells that aren't named, such as most elements' outer s, or in no orbital, as between the atoms. Most metals' empty p shells aren't projected on, so their neighbours' counts and shares take in part of that weight.", "The remaining notes are on the crystal's structure and ground state.", "r²SCAN puts the magnetic metals Cr, Fe and Co too low in energy beside many of their compounds, so one that has been made can seem unstable, most of all where that element is among its competing phases.", "r²SCAN can give a metal moments that are too large, or that the real one lacks, and can choose the wrong order."], "caution": "The crystal's structure or ground state is in some doubt; see the notes after the results.", "values": {"filled_shells": {"Ti 3d": {"electrons_per_atom": 2.9, "centre_eV": -2.56, "lower_mark_eV": -5.3, "upper_mark_eV": -1.0}, "Co 3d": {"electrons_per_atom": 7.9, "centre_eV": -2.19, "lower_mark_eV": -3.9, "upper_mark_eV": -1.0}, "Ga 4s": {"electrons_per_atom": 1.1, "centre_eV": -7.73, "lower_mark_eV": -10.1, "upper_mark_eV": -3.9}, "Ga 4p": {"electrons_per_atom": 2.6, "centre_eV": -4.04, "lower_mark_eV": -7.8, "upper_mark_eV": -1.4}}, "states_at_the_fermi_level_per_eV_per_atom": 0.25, "mean_states_per_eV_per_atom_in_ranges_from_the_fermi_level": {"−1.5 to 0 eV": 0.89, "−0.3 to 0 eV": 0.31, "0 to 0.3 eV": 0.29, "0 to 1.5 eV": 0.61}, "shares_at_the_fermi_level_percent": {"Co 3d": 55, "Ti 3d": 19, "Ga 4p": 16, "Ga 4s": 2, "the rest": 8}, "states_at_the_fermi_level_per_eV_per_atom_of_its_element": {"Ti 3d": 0.29, "Co 3d": 0.28, "Ga 4s": 0.014, "Ga 4p": 0.12}}, "structure": {"cell": {"a": 4.092, "c": 10.011}, "sites": [["Ti", "2d", "1/3", "2/3", 0.1683], ["Co", "2c", 0, 0, 0.2526], ["Co", "2d", "1/3", "2/3", 0.4182], ["Co", "2d", "1/3", "2/3", 0.9165], ["Ga", "1a", 0, 0, 0], ["Ga", "1b", 0, 0, 0.5], ["Ga", "2d", "1/3", "2/3", 0.669]], "relaxed_in": "r²SCAN", "starting_structure": "a calculated one from the Alexandria database"}, "ground_state": {"method": "r²SCAN", "program": "our DFT code", "energy_above_hull_meV_per_atom": 8, "magnetic_order": "antiferromagnetic"}, "notes_on_the_results": {"notes": ["Within 1.5 eV of the Fermi level the density of states, per eV and atom and averaged over about 0.1 eV, is highest (2.13) at the lower end of that range. Within 1.5 eV of the Fermi level it is lowest (0.25) at the Fermi level.", "The remaining notes are on the crystal's structure and ground state.", "In its magnetic order, a distortion strains the crystal by up to 2.5% and shifts atoms by up to 0.02 Å, which is averaged out in the structure that is given."]}, "run_times": {"this_property": ["Our DFT code, r²SCAN single point with density of states (24 atoms, 180 k-points, 1,120-point k-mesh for the density of states, spin-polarised): 3.1 min on 16 vCPUs (AMD EPYC)."]}}